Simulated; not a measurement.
{"formula": "SrSnSe2", "space_group": "P2_1/m", "property": "band gap", "method": {"name": "HSE06, without phonons or spin–orbit coupling, but for the values that name the coupling", "program": "dft", "known_error": "In our tests on 27 semiconductors to which it gave under 1 eV, HSE06 missed the measured gap by 0.2 eV on average."}, "notes": ["HSE06's band edges were sought on its k-mesh, at points where the ground state's bands lie at or near their edges, and where its own levels pointed to a narrower gap. So a place that symmetry doesn't fix is usually taken from those bands, and is only rough.", "The change that spin–orbit coupling makes to the gap is from HSE06 made self-consistent with it.", "In our tests on 16 gaps under 4 eV, HSE06 with the coupling was 0.2 eV narrower than measured on average, and it can be 1 eV narrower in an ionic crystal.", "Coordinates of k are in the reciprocal axes of the conventional cell."], "caution": "The crystal's structure or ground state is in some doubt; see the notes after the results.", "values": {"band_gap_eV": 0.93, "gap_type": "indirect", "valence_top_at": "near k = (0.46, 0, −0.51)", "conduction_bottom_at": "near k = (0.45, 0, 0)", "least_direct_gap_eV": 0.96, "least_direct_gap_at": "near k = (0.46, 0, −0.39)", "band_gap_with_spin_orbit_eV": 0.88, "least_direct_gap_with_spin_orbit_eV": 0.92}, "structure": {"cell": {"a": 4.396, "b": 4.315, "c": 12.319, "beta": 90.78}, "sites": [["Sr", "2e", 0.2524, 0.25, 0.1286], ["Sn", "2e", 0.2283, 0.25, 0.6245], ["Se", "2e", 0.1962, 0.25, 0.3778], ["Se", "2e", 0.246, 0.25, 0.8729]], "relaxed_in": "r²SCAN+rVV10", "starting_structure": "a calculated one from the Open Quantum Materials Database"}, "ground_state": {"method": "r²SCAN+rVV10", "program": "dft", "energy_above_hull_meV_per_atom": 41, "band_gap_eV": 0.72, "band_gap_with_spin_orbit_eV": 0.68, "magnetic_order": "none"}, "notes_on_the_results": {"notes": ["At their nearest, the two edges' k-points lie 0.25 Å⁻¹ apart.", "The remaining notes are on the crystal's structure and ground state.", "Another structure of this formula, one from Alexandria in space group Cm, lies 23 meV per atom below the crystal."]}, "run_times": {"this_property": ["HSE06 single point with band energies, 2 runs (8 atoms): 12 s (18 k-points, bands at 3 k-points) and 34 s (60 k-points, bands at 8 k-points) on 16 vCPUs.", "HSE06+SOC single point with band energies (8 atoms, 18 k-points, bands at 3 k-points): 74 s on 16 vCPUs (AMD EPYC).", "Together these used 32 vCPU-minutes."]}}